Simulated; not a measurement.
{"formula": "NiPd2F9", "space_group": "P321", "property": "band gap", "method": {"name": "HSE06, without phonons or spin–orbit coupling", "program": "dft", "known_error": "In our tests on 44 magnetic insulators of 3d metals, HSE06 missed the measured gap, mostly an edge of absorption, by 0.7 eV on average, and was usually too wide."}, "notes": ["HSE06 can hold up moments and open a false gap in a compound that is really a metal, as many with one d electron or a mixed valence are.", "The remaining notes are on the crystal's structure and ground state.", "r²SCAN+U can choose the wrong magnetic order, or give one to a crystal that really has none."], "caution": "Some of these results are doubtful; see the notes after them.", "values": {"band_gap_eV": 0.72, "gap_type": "direct", "valence_top_at": "L", "conduction_bottom_at": "L", "least_direct_gap_eV": 0.72, "sizes_of_the_largest_moments_within_atomic_spheres_μB": {"Ni": 1.76, "Pd": 0.33}}, "structure": {"cell": {"a": 5.001, "c": 7.136}, "sites": [["Ni", "1a", 0, 0, 0], ["Pd", "2d", "1/3", "2/3", 0.3355], ["F", "3f", 0.6404, 0, 0.5], ["F", "6g", 0.0436, 0.3317, 0.1761]], "relaxed_in": "r²SCAN+U (U = 2.4 eV on Ni)", "starting_structure": "a calculated one, made by putting other elements into a structure from the Materials Project or the Crystallography Open Database and relaxing it with the learned potential PET-OMat"}, "ground_state": {"method": "r²SCAN+U", "program": "dft", "energy_above_hull_meV_per_atom": 85, "band_gap_eV": 0.1, "magnetic_order": "ferrimagnetic"}, "notes_on_the_results": {"notes": ["Those differ slightly, which adds to the error of any difference between the runs, and can by itself fail a check.", "Both edges belong to the minority spin.", "The remaining notes are on the crystal's structure and ground state.", "A distortion to a lower symmetry strains the crystal by up to 1.4% and shifts atoms by up to 0.07 Å, which is averaged out in the structure that is given."]}, "run_times": {"this_property": ["HSE06 single point with band energies, 3 runs (12 atoms, 64 k-points, spin-polarised): from 54 s (bands at 5 k-points) to 60 s (bands at 10 k-points) on 16 vCPUs (AMD EPYC), summing to 2.9 min.", "PBEsol+U single point, 7 runs (12 atoms, 18 k-points, spin-polarised): 6 to 13 s each on 4 vCPUs (AMD EPYC), summing to 67 s.", "PBEsol+U search for the lowest filling of the orbitals (12 atoms, 18 k-points, spin-polarised, light settings): 31 s on 4 vCPUs (AMD EPYC).", "PBEsol+U single point (12 atoms, 18 k-points, spin-polarised): 15 s on 4 vCPUs (AMD EPYC).", "Together these used 53 vCPU-minutes."]}}